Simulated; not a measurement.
{"formula": "Pd2Ga", "space_group": "Pnma", "property": "relaxed structure and ground state", "method": {"name": "SCAN", "program": "VASP 6.6.1", "in_general": "The crystal is relaxed with density functional theory in VASP, a plane-wave PAW code, using SCAN, a meta-GGA functional, with spin. DFT starts from a learned potential's guess (PET-MAD or PET-OMat) where that lies near the starting structure, and from the starting structure too where the guess goes far. A few collinear magnetic orders are tried wherever a moment survives, and the relaxation keeps the starting symmetry unless such an order lowers it. All this is at 0 K, for perfectly ordered crystals, without zero-point energy, spin–orbit coupling, a Hubbard U or long-range dispersion forces. VASP gives the energies, forces and stresses, and our own optimiser moves the atoms and the cell, with the stress corrected for the finite cutoff."}, "values": {"volume_Å3_per_atom": 14.43, "density_g_per_cm3": 10.84, "formation_energy_eV_per_atom": -0.64, "band_gap_eV": 0.0, "magnetic_order": "none"}, "structure": {"cell": {"a": 5.521, "b": 4.039, "c": 7.764}, "sites": [["Pd", "4c", 0.0406, 0.25, 0.2062], ["Pd", "4c", 0.1632, 0.25, 0.5662], ["Ga", "4c", 0.2062, 0.25, 0.8916]], "relaxed_in": "SCAN", "starting_structure": "a measured one from the Crystallography Open Database", "before_relaxation": {"space_group": "Pnma", "cell": {"a": 5.483, "b": 4.056, "c": 7.786}, "sites": [["Pd", "4c", 0.0429, 0.25, 0.2106], ["Pd", "4c", 0.1651, 0.25, 0.5666], ["Ga", "4c", 0.2016, 0.25, 0.8932]]}}, "measured": ["Measured at 295 K: a = 5.483 Å, b = 4.056 Å and c = 7.786 Å (Kovnir et al., Zeitschrift für Kristallographie - New Crystal Structures 223, 7, 2008; COD 8102983). The relaxed volume is the same. In the measured cell, the relaxed fractional coordinates put every atom within 0.04 Å of its measured place."], "notes_on_the_results": {"notes": ["Relaxed Pd₂Ga: space group Pnma, 12 atoms in the primitive cell, 14.43 Å³ per atom, 10.84 g/cm³", "Neighbours: Pd1 has 5 Ga (2 at 2.55, 1 at 2.61 and 2 at 2.85 Å) and 8 Pd at 2.82 to 2.97 Å. Pd2 has 5 Ga (4 at 2.54 and 1 at 3.02 Å) and 8 Pd at 2.82 to 2.97 Å. Ga has 10 Pd at 2.54 to 3.02 Å. The shortest Ga–Ga distance is 3.48 Å.", "Formation energy: −0.640 eV per atom, from fcc Pd (space group Fm-3m, ferromagnetic in SCAN, unlike the real metal) and α-Ga (space group Cmce).", "Magnetism: no moments. No lower state came from starting with parallel spins.", "Band gap (SCAN): none, so it is a metal. The density of states at the Fermi level, averaged over about 0.1 eV, is 0.42 per eV per atom."]}, "run_times": {"this_calculation": ["VASP, SCAN single point, 2 runs (12 atoms, light settings): 15 min (140 k-points) and 47 min (36 k-points, spin-polarised) on 4 vCPUs (AMD EPYC).", "VASP, SCAN single point, 2 runs (12 atoms): 18 min (280 k-points) and 43 min (140 k-points, spin-polarised, light settings) on 16 vCPUs (AMD EPYC).", "The learned potential PET-OMat, finite-difference Hessian to precondition DFT's relaxation, 2 runs (12 atoms): 7 to 10 s each on 4 vCPUs.", "VASP, SCAN relaxation, 2 runs (12 atoms): 26 min (120 k-points, 5 steps) and 27 min (280 k-points, 3 steps) on 16 vCPUs.", "VASP, SCAN single point with band energies (12 atoms, 280 k-points, bands at 150 k-points): 24 min on 16 vCPUs (AMD EPYC).", "Together these used 41 vCPU-hours."]}}